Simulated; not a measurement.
{"formula": "Na2Tc3O7", "space_group": "P-1", "property": "relaxed structure and formation energy", "method": {"name": "r²SCAN", "program": "dft", "known_error": "On oxides and halides in our tests, it missed measured formation enthalpies by 0.07 eV per atom and volumes by 1% on average. Its competing phases and elements may have used any of our builds. Put on one zero, their energies agreed within 0.13 meV per atom in nine of ten, but about one magnetic run in fifty ended in another state."}, "notes": ["The hull is built from a list of measured and predicted phases of these elements, in the same method. Most of those were relaxed by a learned potential and then loosely by DFT, which in a few left the potential's cell as it was.", "In our tests the cohesive energies of 22 transition metals missed by 0.4 eV per atom on average, and a compound carries its elements' errors in proportion.", "The density takes Tc's mass number as 98.", "A label such as Na1 counts that element's sites, in the structure's order.", "The formation energy is relative to bcc Na, hcp Tc and O₂ molecules.", "Our list of phases has no other structure of this formula, so none was compared.", "Technetium has no stable isotope, so this crystal is radioactive.", "r²SCAN can choose the wrong magnetic order, or give one to a crystal that really has none."], "caution": "Some of these results are doubtful; see the notes after them.", "values": {"formation_energy_eV_per_atom": -1.725, "energy_above_hull_meV_per_atom": 17, "cohesive_energy_eV_per_atom": 5.13, "band_gap_eV": 1.21, "gap_is_direct": false, "least_direct_gap_eV": 1.26, "density_g_per_cm3": 5.08, "volume_Å3_per_atom": 12.3, "magnetic_order": "antiferromagnetic", "kind_of_order_is_decided_in_this_method": true, "net_moment_μB_per_formula_unit": 0.0, "dimensions_of_bonding": 3, "is_polar": false, "nearest_neighbours_Å": {"Tc–O": 1.95, "Na–O": 2.2}, "neighbours": {"Na1": "5 O (4 at 2.22 to 2.39 and 1 at 2.68 Å) [1 more O at 3.20 Å]", "Na2": "6 O (5 at 2.20 to 2.51 and 1 at 2.94 Å) [2 more O at 3.45 to 3.55 Å]", "Tc1 and Tc2": "6 O at 1.95 to 2.14 Å and 2 Tc at 2.53 to 2.75 Å [TcO₆ octahedron, angles 78 to 107°]", "Tc3": "6 O at 1.95 to 2.10 Å and 1 Tc at 2.59 Å [TcO₆ octahedron, angles 78 to 101°]", "O1": "2 Tc at 1.95 and 1.96 Å (80° apart) and 2 Na at 2.28 and 2.38 Å", "O2 and O6": "2 Tc at 1.95 to 1.96 Å (83 to 104° apart) and 2 Na (1 at 2.20 to 2.33 and 1 at 2.51 to 2.68 Å)", "O3, O5 and O7": "3 Tc at 2.01 to 2.13 Å and 1 Na at 2.22 to 2.31 Å", "O4": "3 Tc (1 at 2.00, 1 at 2.05 and 1 at 2.14 Å) and 2 Na at 2.39 and 2.94 Å"}, "shortest_distances_of_other_pairs_Å": {"Na–Tc": 3.23, "Na–Na": 3.33}, "lowest_mixture_of_other_formulas": [{"formula": "TcO2", "space_group": "P2_1/c", "share_of_atoms": 0.5, "formation_energy_eV_per_atom": -1.667, "structure_is_from": "the Materials Project"}, {"formula": "Na2TcO3", "space_group": "C2/m", "share_of_atoms": 0.5, "formation_energy_eV_per_atom": -1.815, "structure_is_by_analogy": true}], "energy_above_that_mixture_meV_per_atom": 17}, "structure": {"cell": {"a": 6.745, "b": 7.342, "c": 7.663, "alpha": 104.87, "beta": 108.98, "gamma": 113.38}, "sites": [["Na", "2i", 0.1681, 0.177, 0.4161], ["Na", "2i", 0.2772, 0.3184, 0.0231], ["Tc", "2i", 0.1118, 0.6082, 0.4057], ["Tc", "2i", 0.268, 0.7603, 0.8689], ["Tc", "2i", 0.4135, 0.9102, 0.26], ["O", "2i", 0.0785, 0.3537, 0.2077], ["O", "2i", 0.0879, 0.7702, 0.2423], ["O", "2i", 0.2199, 0.886, 0.6555], ["O", "2i", 0.2338, 0.5127, 0.641], ["O", "2i", 0.3615, 0.0547, 0.0726], ["O", "2i", 0.3918, 0.6604, 0.0681], ["O", "2i", 0.4762, 0.8084, 0.4849]], "relaxed_in": "r²SCAN", "before_relaxation": {"source": "a guess, made by putting other elements into another crystal's structure, and relaxing or resizing it with learned potentials", "space_group": "P-1", "cell": {"a": 6.886, "b": 7.022, "c": 7.413, "alpha": 102.16, "beta": 108.14, "gamma": 115.4}, "sites": [["Na", "2i", 0.185, 0.1754, 0.4296], ["Na", "2i", 0.2384, 0.3039, 0.0005], ["Tc", "2i", 0.1038, 0.6014, 0.4046], ["Tc", "2i", 0.2876, 0.7867, 0.8594], ["Tc", "2i", 0.4279, 0.9211, 0.2509], ["O", "2i", 0.058, 0.3466, 0.2027], ["O", "2i", 0.1109, 0.7935, 0.2411], ["O", "2i", 0.2051, 0.9075, 0.6334], ["O", "2i", 0.2319, 0.509, 0.6348], ["O", "2i", 0.3502, 0.0719, 0.066], ["O", "2i", 0.3829, 0.6611, 0.0673], ["O", "2i", 0.4588, 0.797, 0.4781]]}}, "notes_on_the_results": {"notes": ["DFT reaches this structure both by itself and after a learned potential has taken the relaxation's first steps. No distortion of lower symmetry was looked for, except any that an order of spins or orbitals brings, so the crystal may be unstable against one.", "Through its 5 O, Na1 shares edges with 4 Tc, and corners with 3 Na (Na–O–Na 87 to 102°) and 5 Tc. Through its 6 O, Na2 shares a face with 1 Tc, an edge with 1 Na, and corners with 3 Na (Na–O–Na 87 to 102°) and 11 Tc. Through its 6 O, Tc1 shares edges with 2 Na and 5 Tc, and corners with 6 Na. Through its 6 O, Tc2 shares a face with 1 Na, edges with 1 Na and 5 Tc, and corners with 4 Na. Through its 6 O, Tc3 shares edges with 1 Na and 5 Tc, and corners with 6 Na.", "The band gap is indirect, from a point near k = (−0.46, 0.24, 0.14) to a point near k = (−0.36, 0.01, 0.67). The least direct gap lies at a point near k = (−0.58, 0.03, 0.28). Here k is in the reciprocal axes of the conventional cell.", "Without a U, the gap in r²SCAN of a compound with moments on an open d shell can be several times too narrow."]}, "run_times": {"relaxation_and_ground_state": ["The learned potential PET-MAD, first guess at the structure, which DFT may not use (24 atoms): 27 s on 4 vCPUs (Intel Xeon).", "r²SCAN single point, 2 runs (24 atoms, 36 k-points, spin-polarised): 23 to 47 s each on 16 vCPUs (Intel Xeon).", "r²SCAN relaxation, 8 runs (spin-polarised): from 23 s (24 atoms, 72 k-points, 2 steps) to 3.6 min (48 atoms, 80 k-points, 12 steps) on 16 vCPUs, summing to 13 min.", "r²SCAN single point, 62 runs: from 7 s (24 atoms, 72 k-points, light settings) to 59 s (24 atoms, 150 k-points, spin-polarised) on 16 vCPUs, summing to 31 min.", "r²SCAN single point with band energies, 3 runs (24 atoms, 150 k-points, spin-polarised): from 77 s (bands at 15 k-points) to 2.5 min (bands at 54 k-points) on 16 vCPUs (Intel Xeon), summing to 6.2 min.", "Together these used 14 vCPU-hours."]}}